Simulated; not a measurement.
{"formula": "Ni4FeS4", "space_group": "I-42m", "property": "magnetic ground state among collinear orders", "method": {"name": "r²SCAN", "program": "dft", "known_error": "On metals of V to Ni other than oxides and halides in our tests, it told rightly whether a magnet has a net moment or is an antiferromagnet in 82 of 96, made strong magnets' net moments 14% too large on average, and gave moments to 13 of 22 that have no magnetic order. Its competing phases and elements may have used any of our builds. Put on one zero, their energies agreed within 0.13 meV per atom in nine of ten, but about one magnetic run in fifty ended in another state."}, "notes": ["The moments are spins alone, and a site's is that within a sphere whose radius is about 0.4 of its atom's shortest bond.", "A label such as Ni1 counts that element's sites, in the structure's order.", "The polarisation is averaged over about 0.1 eV.", "Moments that are too large can reverse the polarisation's sign, as they do in iron.", "In our tests r²SCAN made most magnetic metals' net moments too large, a few by over half. A weak moment can be several times too large, and even a large one may not be real."], "caution": "Some of these results are doubtful; see the notes after them.", "structure": {"cell": {"a": 5.131, "c": 10.215}, "sites": [["Ni", "4c", 0, 0.5, 0], ["Ni", "4e", 0, 0, 0.2513], ["Fe", "2a", 0, 0, 0], ["S", "8i", 0.2495, 0.2495, 0.3738]], "relaxed_in": "r²SCAN", "starting_structure": "a calculated one from the Open Quantum Materials Database"}, "values": {"magnetic_order": "ferrimagnetic", "kind_of_order_is_decided_in_this_method": true, "net_moment_μB_per_formula_unit": 0.09, "magnetisation_T": 0.008, "site_moments_μB": {"Ni1": -0.5, "Ni2": -0.57, "Fe": 2.54, "S": -0.06}, "spin_polarisation_at_fermi_level_percent": 68, "list_of_orders": [{"order": "parallel spins on Fe with Ni1 and Ni2 opposed", "energy_meV_per_magnetic_atom": 0}, {"order": "spins opposed in none of the Fe–Fe pairs at 5.13 Å and half at 6.26 Å (0.4 μB on Ni)", "energy_meV_per_magnetic_atom": 17.3}, {"order": "spins opposed in none of the Fe–Fe pairs at 5.13 Å and all at 6.26 Å (0.3 μB on Ni)", "energy_meV_per_magnetic_atom": 34}, {"order": "spins opposed in all of the Fe–Fe pairs at 5.13 Å and half at 6.26 Å (0.4 μB on only half of the Ni)", "energy_meV_per_magnetic_atom": 35}]}, "ground_state": {"method": "r²SCAN", "program": "dft", "energy_above_hull_meV_per_atom": 56}, "notes_on_the_results": {"notes": ["By their coarse meshes of k-points, the list's energies can be several meV off.", "Spins are opposed in all of the Fe–Ni2 pairs at 2.57 Å and in none of the Ni2–Ni2 pairs at 3.63 Å. The pairs that S bridges at over 140° are Fe–S–Ni at 4.43 Å (179°), all opposed.", "This is the lowest state found from 13 collinear starts. The list's distances and energies, per magnetic atom, are from rougher runs with fewer k-points, on the structure relaxed from parallel spins. With the two compared states relaxed and with the full k-points, the best other state of short period whose large spins aren't parallel (spins opposed in all of the pairs at 5.13 Å and half at 6.26 Å) lies 29 meV per magnetic atom higher. An order that turns over less often, as with two layers up and two down, or unevenly, as with one spin in four, lies closer to parallel spins, at +15.6 meV per magnetic atom with the full k-points, but isn't counted as the best other state. The list leaves out further states, from +38 up. The atoms that count as magnetic here are half of the Ni and all of the Fe.", "It isn't a half-metal: the minority spin has a gap of 0.39 eV, but the Fermi level lies 0.06 eV below it."]}}